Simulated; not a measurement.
{"title": "an adsorbed AlBr taking Br from the terrace, and leaving as AlBr₂, on Al(111) with 4 Br on the cell's terrace", "sort": "a metal adatom's uptake of a ligand, and its desorption", "process": "chemical etching, by neutral molecules or atoms in a vacuum, with no ions, light or solvent", "equation": "*AlBr + *Br → AlBr₂(g)", "notation": "A star marks an atom or group that is bound to the metal, and (g) one molecule in the gas. The adatom is written with every ligand that touches it, whether or not that also touches the terrace.", "surface": "Al(111), with one Al adatom as *AlBr, and 4 further Br on the terrace in each cell (3.6 per nm²). A learned potential relaxed 240 arrangements, and DFT 3 of the lowest that have just those ligands on the adatom, a further Br near it and a whole terrace. The lowest that kept those ligands and the terrace in DFT began the search for paths. But the energies count from a form that r²SCAN+rVV10 puts about 0.10 eV lower. It came from a later check, which compared the minima that DFT had already met with any new ones that a learned potential proposed and DFT relaxed, with the further Br at any distance. Another may be lower still.", "series": [{"series": "A metal's adatom takes a ligand from the terrace and desorbs (the element that it takes: Br; the atoms of that element that it already has: 1; its other ligands, which are O atoms: 0; the atoms of that element on the cell's terrace: 4)", "what_changes": "the metal and its face", "here": "Al on Al(111)"}, {"series": "A metal's adatom takes a ligand from the terrace and desorbs (the metal and its face: Al on Al(111); the atoms of that element that it already has: 1; its other ligands, which are O atoms: 0; the atoms of that element on the cell's terrace: 4)", "what_changes": "the element that it takes", "here": "Br"}, {"series": "A metal's adatom takes a ligand from the terrace and desorbs (the metal and its face: Al on Al(111); the element that it takes: Br; its other ligands, which are O atoms: 0; the atoms of that element on the cell's terrace: 4)", "what_changes": "the atoms of that element that it already has", "here": 1}, {"series": "A metal's adatom takes a ligand from the terrace and desorbs (the metal and its face: Al on Al(111); the element that it takes: Br; the atoms of that element that it already has: 1; its other ligands, which are O atoms: 0)", "what_changes": "the atoms of that element on the cell's terrace", "here": 4}], "method": {"slab": "The slab was cut from the bulk crystal, with 4 atomic layers. The lowest 2 are held at the bulk's places. For this record DFT relaxed all but the 32 held atoms of the slab's 70 (Al₆₅Br₅), in a periodic cell of 11.28 by 11.28 Å at 120° (1.10 nm²) that is 25 Å high.", "dft": "Plane-wave PAW DFT, with a cutoff of 510 eV (around which the plane waves fade out), a 3×3 mesh of k-points centred on Γ, Gaussian smearing of 0.2 eV and a dipole correction. Each gas is one molecule in a box, at the same cutoff. Structures were converged on r²SCAN+rVV10's own forces, to 0.03 eV/Å unless a doubt says otherwise, by our optimiser, in which a learned potential only chooses the next point. Each energy is then a single point with a search for lower electronic states, magnetic ones included. The values in rev-vdW-DF2 and RPBE are such single points on r²SCAN+rVV10's structures, and not those methods' own minima or saddles. RPBE has no dispersion term, so can put a state that dispersion binds, as it does a large adsorbed molecule, far too high.", "search": "Paths were searched with the potential PET-MAD (PET-MAD-S 1.6, learned from r²SCAN without spin), with D3(BJ) added. From 8 choices of reacting atoms it relaxed 416 poses with the bonds half made, tried to climb from 44 of them to saddles, and drove the bonds from 40 other starts, and found 45 paths, repeats included. The choices were of these sorts: with Br pulled along the terrace; with Br pulled off the terrace. 6 of the lowest paths were then tried in DFT. Each saddle has a negative curvature in DFT, and was followed down on both sides. A lower path, or another reaction altogether, may exist. Beside those counts, a second search from 70 new starts, with another learned potential, offered DFT two further paths. DFT's choice at that stage came from it. Lastly, a learned potential tried 97 hops, turns and uptakes, in search of a lower route, with any minima that the terrace's symmetry or an exchange of like atoms relates taken as one. DFT sized 1 route, by a few steps of relaxation at new minima, and across the proposed modes of new saddles. The record gives the best that DFT then followed, with each saddle converged and followed down on both sides. ", "zero_point_terms": "They are harmonic, from the vibrations of 8 atoms at and around the reacting bonds, with all the others held.", "warnings": "The optimiser's points go through the program's interface for dynamics, which can warn of a trajectory's energy whenever the search jumps to an unrelated structure. A real change of electronic state at a given structure shows against its single point, and is then listed as a doubt."}, "known_errors": ["This sort of step hasn't been checked against measurements. In a related check of 14 measured bonds of H, O, Cl and I atoms to metals, r²SCAN+rVV10 overbound by a mean 12% (28% in the four with a halogen), where RPBE erred by 5%.", "In 25 such steps whose site and path were searched again, from other seeds and harder, the barrier moved by a mean 0.09 eV (16%). It fell by 0.1 to 0.2 eV in four, and rose by 0.1 to 0.5 eV in six. ", "Energies are electronic ones, extrapolated to no smearing, with no zero-point, thermal or entropy terms and no spin–orbit coupling. They hold for this slab and coverage, and the slab's size wasn't varied for this case.", "The adatom stands for one that a step edge, an ion or earlier etching has supplied, and the cost of making it isn't included. Real metals often etch through a thicker reacted layer, or as dimers and trimers, which weren't calculated."], "doubts": ["The leaving molecule has an open shell, for which semilocal DFT without spin–orbit coupling is less sure. That bears only on the energies to the gas.", "Some of these results are doubtful; see the notes after them."], "reacting_bonds": {"mechanism_searched": "The adatom binds one more Br, which may also stay bound to the terrace. The path ends at the adsorbed AlBr₂, if that has a minimum, and the desorption is then given only as an energy.", "bonds_to_form": ["Al65–Br68"], "bonds_free_to_break_or_stay": ["Al57–Br68", "Al62–Br68"]}, "outcome": "One saddle was found on the path. The step's largest rise is from the path's end to the products apart. The barrier's saddle is that of the approach across the terrace, with the new bond's atoms still 3.8 Å apart. At the path's end the new ligand is on 1 terrace atom.", "values": [{"quantity": "barrier", "definition": "The energy of the saddle less that of the surface before the step.", "eV": {"r²SCAN+rVV10": 0.02, "rev-vdW-DF2": 0.02, "RPBE": 0.03}, "agreement": "The slab's 2 methods with dispersion span 0.00 eV.", "zero_point_term_to_add_eV": {"r²SCAN+rVV10": 0.0}}, {"quantity": "reverse barrier", "definition": "The energy of the saddle less that of the path's end.", "eV": {"r²SCAN+rVV10": 0.37, "rev-vdW-DF2": 0.33, "RPBE": 0.31}, "agreement": "The slab's 2 methods with dispersion span 0.04 eV, or 11% of r²SCAN+rVV10's value.", "zero_point_term_to_add_eV": {"r²SCAN+rVV10": -0.01}}, {"quantity": "largest rise", "definition": "Each method's own largest rise from one state to a later one, between the reactants and the products, among the states that it calculated. In r²SCAN+rVV10 it's from the path's end to the products apart.", "eV": {"r²SCAN+rVV10": 2.33, "rev-vdW-DF2": 2.27, "RPBE": 1.48}, "agreement": "The slab's 2 methods with dispersion span 0.06 eV, or 3% of r²SCAN+rVV10's value.", "zero_point_term_to_add_eV": {"r²SCAN+rVV10": -0.03}}, {"quantity": "reaction energy", "definition": "The energy of the products apart less that of the surface before the step. It's negative where the step releases energy. The surface after is the lowest of 6 relaxed forms.", "eV": {"r²SCAN+rVV10": 1.98, "rev-vdW-DF2": 1.96, "RPBE": 1.2}, "agreement": "The slab's 2 methods with dispersion agree on the sign, and span 0.02 eV, or 1% of r²SCAN+rVV10's value. RPBE, without dispersion, has the same sign as r²SCAN+rVV10.", "zero_point_term_to_add_eV": {"r²SCAN+rVV10": -0.02}}, {"quantity": "reaction energy before anything leaves", "definition": "The energy of the path's end less that of the surface before the step. The path's end may not be the adsorbed product's lowest form.", "eV": {"r²SCAN+rVV10": -0.35, "rev-vdW-DF2": -0.31, "RPBE": -0.28}, "agreement": "The slab's 2 methods with dispersion agree on the sign, and span 0.04 eV, or 11% of r²SCAN+rVV10's value. RPBE, without dispersion, has the same sign as r²SCAN+rVV10.", "zero_point_term_to_add_eV": {"r²SCAN+rVV10": 0.01}}, {"quantity": "desorption energy of what leaves", "definition": "The energy of the products apart less that of the path's end. It includes the surface's relaxation afterwards, and no barrier to it was searched for. The path's end may not be the adsorbed product's lowest form.", "eV": {"r²SCAN+rVV10": 2.33, "rev-vdW-DF2": 2.27, "RPBE": 1.48}, "agreement": "The slab's 2 methods with dispersion agree on the sign, and span 0.06 eV, or 3% of r²SCAN+rVV10's value. RPBE, without dispersion, has the same sign as r²SCAN+rVV10.", "zero_point_term_to_add_eV": {"r²SCAN+rVV10": -0.03}}], "rate_constants": {"about": "log₁₀ of rates in s⁻¹ over one saddle at one site, by harmonic transition-state theory. Each takes its method's energies, and r²SCAN+rVV10's quantum vibrations of the atoms that the zero-point terms cover, with those under 50 cm⁻¹ raised to that. The spread is that of the methods with dispersion. It isn't the whole error, since tunnelling, other paths, anharmonic motion and the other atoms' entropy are left out. None is given where a barrier is too low for the theory, or from a molecule that the method binds by under 3kT. They haven't been checked against measurements, and aren't rates of growth or etching.", "tables": [{"of": "Backwards from the path's end over the saddle.", "rates": [{"celsius": 25, "log10_per_second": {"r²SCAN+rVV10": 6.1, "rev-vdW-DF2": 6.8, "RPBE": 7.2}, "spread_in_decades": 0.7}, {"celsius": 250, "log10_per_second": {"r²SCAN+rVV10": 8.8, "rev-vdW-DF2": 9.2, "RPBE": 9.4}, "spread_in_decades": 0.4}, {"celsius": 600, "log10_per_second": {"r²SCAN+rVV10": 10.3, "rev-vdW-DF2": 10.5, "RPBE": 10.6}, "spread_in_decades": 0.2}]}]}, "notes": ["In the surface after the step the other adsorbed Br atoms are in the lowest arrangement that was relaxed for this record, so the energies to the gas include their rearranging.", "A separate search found no form of the adsorbed product that lies more than 0.05 eV below the path's end in r²SCAN+rVV10."], "states": {"about": "All of these are r²SCAN+rVV10's, unless a key names another method. An atom's number is its place in the cell, and a bonded neighbour is any atom within about 1.3 times the sum of the covalent radii, which at a saddle can be a mere contact. Energies count from the surface before the step, with any arriving gas far away. An imaginary wavenumber is from DFT's curvature along a direction that the optimiser's model gave, so its size is a lower limit. Bader's charges are left out where their basins were doubtful, and on a slab with covalent bonds between like atoms, where their signs can mislead. Löwdin's are on another scale, and are too positive by the electrons that their orbitals miss, as their mean shows. Atoms' moments are Hirshfeld's. Where a molecule has no bound empty level, its LUMO is a state of its box. The dipole is the whole cell's, and is positive where its positive end is on top.", "in_order": [{"state": "the surface before the step", "is": "a minimum", "energy_eV": 0.0, "lengths_Å": {"Al65–Br68": 4.33, "Al57–Br68": 2.55, "Al62–Br68": 2.65}, "bonded_neighbours_Å": {"Al57": "Br68 2.55, 9 Al at 2.82 to 2.92", "Al62": "Br68 2.65, 9 Al at 2.78 to 2.90", "Al65": "Br66 2.24, Al53 2.62, Al56 2.65, Al52 2.66", "Br68": "Al57 2.55, Al62 2.65"}, "loewdin_charges_e": {"Al57": 0.19, "Al62": 0.15, "Al65": 0.4, "Br68": -0.1, "mean of all atoms": 0.05}, "work_function_eV": 5.4, "dipole_e_Å": -0.82}, {"state": "the path's start", "is": "a minimum", "energy_eV": 0.0, "lengths_Å": {"Al65–Br68": 4.33, "Al57–Br68": 2.55, "Al62–Br68": 2.65}}, {"state": "the saddle", "is": "a saddle", "energy_eV": 0.02, "lengths_Å": {"Al65–Br68": 3.81, "Al57–Br68": 2.41, "Al62–Br68": 3.2}, "angles_deg": {"Al57–Br68–Al65": 67, "Al62–Br68–Al65": 122}, "imaginary_wavenumber_per_cm": 21, "bonded_neighbours_Å": {"Al57": "Br68 2.41, 9 Al at 2.83 to 2.97", "Al62": "9 Al at 2.78 to 2.86", "Al65": "Br66 2.23, Al53 2.63, Al56 2.64, Al52 2.67", "Br68": "Al57 2.41"}, "loewdin_charges_e": {"Al57": 0.2, "Al62": 0.11, "Al65": 0.41, "Br68": -0.16, "mean of all atoms": 0.05}, "work_function_eV": 5.47, "dipole_e_Å": -0.86}, {"state": "the path's end", "is": "a minimum", "energy_eV": -0.35, "lengths_Å": {"Al65–Br68": 2.39, "Al57–Br68": 2.69, "Al62–Br68": 4.0}, "bonded_neighbours_Å": {"Al57": "Br68 2.69, 10 Al at 2.80 to 3.12", "Al62": "9 Al at 2.77 to 2.84", "Al65": "Br66 2.25, Br68 2.39, Al53 2.63, Al56 2.65, Al57 3.12", "Br68": "Al65 2.39, Al57 2.69"}, "loewdin_charges_e": {"Al57": 0.14, "Al62": 0.07, "Al65": 0.48, "Br68": -0.09, "mean of all atoms": 0.05}, "work_function_eV": 5.34, "dipole_e_Å": -0.78, "other_bonds_since_the_reactants": "Al52–Al65 parted"}, {"state": "the surface after the step", "is": "a minimum", "bonded_neighbours_Å": {"Al57": "Br70 2.55, 9 Al at 2.81 to 2.92", "Al62": "9 Al at 2.73 to 2.92"}, "bader_charges_e": {"Al57": 0.4, "Al62": -0.09}, "loewdin_charges_e": {"Al57": 0.15, "Al62": 0.06, "mean of all atoms": 0.05}, "work_function_eV": 5.04, "dipole_e_Å": -0.59}, {"state": "the leaving gas", "is": "a molecule of AlBr₂", "lengths_Å": {"Al65–Br68": 2.26}, "bonded_neighbours_Å": {"Al65": "Br68 2.26, Br66 2.26", "Br68": "Al65 2.26"}, "bader_charges_e": {"Al65": 1.56, "Br68": -0.78}, "loewdin_charges_e": {"Al65": 0.6, "Br68": -0.22, "mean of all atoms": 0.05}, "moments_muB": {"molecule": 1.0, "Al65": 0.75, "Br66": 0.13, "Br68": 0.13}, "homo_lumo_gap_eV": {"r²SCAN+rVV10": 2.19}}]}, "structures": {"about": "Positions in Å of the reacting groups and the atoms that hold them, with the vacuum along +z. The minima and saddles are r²SCAN+rVV10's. The slab is periodic in its plane, so two bonded atoms may be printed a cell apart.", "the path's start": "Al52 1.39 4.06 12.90; Al53 2.83 6.60 12.86; Al56 4.28 4.03 12.89; Al57 5.64 6.49 13.00; Al62 7.06 8.95 12.97; Al65 2.87 4.98 14.92; Br66 2.92 5.03 17.15; Br68 6.18 7.74 15.16", "the saddle": "Al52 1.38 4.06 12.90; Al53 2.80 6.58 12.84; Al56 4.27 4.03 12.88; Al57 5.64 6.50 13.09; Al62 7.07 8.96 12.84; Al65 2.88 4.97 14.92; Br66 2.83 4.92 17.15; Br68 5.80 7.38 15.32", "the path's end": "Al52 1.42 4.08 12.88; Al53 2.77 6.55 12.83; Al56 4.25 4.01 12.91; Al57 5.66 6.55 13.05; Al62 7.05 8.97 12.81; Al65 3.57 5.40 15.06; Br66 2.35 4.65 16.79; Br68 5.43 6.75 15.72"}, "notes_on_the_results": {"doubts": ["Another form of this site took a further ligand with no barrier as DFT relaxed it, and ended 0.36 eV below the one from which the first paths were sought."]}, "run_times": ["search for an adatom's site with the learned potential PET-MAD and D3(BJ), 2 runs (70 atoms): 632 to 710 s each on 16 vCPUs (AMD EPYC, Intel Xeon).", "r²SCAN+rVV10 relaxation, with the learned potential PET-MAD choosing the steps, 17 runs (67 to 70 atoms): 31 to 334 s each on 16 vCPUs (AMD EPYC, AMD EPYC 9755, Intel Xeon, Intel Xeon 6975P-C).", "r²SCAN+rVV10 single point, with a search for lower electronic states, 21 runs (67 to 70 atoms): 81 to 575 s each on 16 vCPUs (AMD EPYC, AMD EPYC 9755, Intel Xeon, Intel Xeon 6975P-C).", "r²SCAN+rVV10 relaxations of a molecule in the DFT code, from several shapes and spins (3 atoms): 226 s on 8 vCPUs (AMD EPYC).", "starts for a second search with the learned potential PET-MAD and D3(BJ), 2 runs (70 atoms): 306 to 331 s each on 8 vCPUs (AMD EPYC).", "searches for saddles and their ends with a learned potential, and not DFT, 7 runs (70 atoms): 4 to 77 s each on one shared H100.", "single points on a second search's paths with the learned potential PET-MAD and D3(BJ), 2 runs (70 atoms): 54 to 69 s each on 4 vCPUs (AMD EPYC).", "search for the step's paths with the learned potential PET-MAD and D3(BJ), 2 runs (70 atoms): 575 to 1,519 s each on 16 vCPUs (AMD EPYC, Intel Xeon).", "r²SCAN+rVV10 search for saddles and their ends in the DFT code, with the learned potential PET-MAD choosing the steps, 2 runs (70 atoms): 526 to 1,130 s each on 16 vCPUs (AMD EPYC, AMD EPYC 9755).", "relaxations with the learned potential PET-MAD and D3(BJ) (67 atoms): 526 s on 8 vCPUs (AMD EPYC).", "r²SCAN+rVV10 relaxation of a molecule in the DFT code, with the learned potential PET-MAD choosing the steps, 2 runs (3 atoms): 30 to 42 s each on 8 vCPUs (AMD EPYC).", "r²SCAN+rVV10 single point of a molecule in the DFT code, with a search for lower electronic states, 2 runs (3 atoms): 31 to 37 s each on 8 vCPUs (AMD EPYC).", "rev-vdW-DF2 single point of a molecule in the DFT code, with a search for lower electronic states (3 atoms): 21 s on 8 vCPUs (Intel Xeon).", "RPBE single point of a molecule in the DFT code, with a search for lower electronic states (3 atoms): 12 s on 8 vCPUs (Intel Xeon).", "rev-vdW-DF2 single point, with a search for lower electronic states, 2 runs (70 atoms): 146 to 162 s each on 16 vCPUs (AMD EPYC 9755, Intel Xeon).", "RPBE single point, with a search for lower electronic states, 2 runs (70 atoms): 98 to 113 s each on 16 vCPUs (AMD EPYC 9755, Intel Xeon).", "rev-vdW-DF2 single points on 3 structures in the DFT code, with a search for lower electronic states, 2 runs (70 atoms): 475 to 497 s each on 16 vCPUs (AMD EPYC 9755).", "RPBE single points on 3 structures in the DFT code, with a search for lower electronic states, 2 runs (70 atoms): 329 to 333 s each on 16 vCPUs (AMD EPYC 9755).", "r²SCAN+rVV10 force constants by finite differences in the DFT code, 7 runs (67 to 70 atoms): 274 to 1,101 s each on 16 vCPUs (AMD EPYC, AMD EPYC 9755).", "r²SCAN+rVV10 force constants by finite differences in the DFT code (3 atoms): 128 s on 8 vCPUs (AMD EPYC).", "relaxations with a learned potential, and not DFT (70 atoms): 1 s on one shared H100.", "r²SCAN+rVV10 rough relaxation of a proposed saddle across its mode in the DFT code, with the learned potential PET-MAD choosing the steps (70 atoms): 70 s on 16 vCPUs (AMD EPYC 9755)."]}